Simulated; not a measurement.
{"formula": "Ba2Lu2O5", "space_group": "Ima2", "property": "large polarons", "method": {"name": "r²SCAN, by Fröhlich's model and Feynman's solution of it, from the band masses, the Born charges and the vibrations at Γ", "program": "dft", "known_error": "In our tests on six simple semiconductors and halides, the electrons' coupling lay within 20% of the value that follows from measurements in five (listed by Devreese, arXiv:cond-mat/0004497) and was half of it in CuCl (whose measured phonon we took from memory), and holes, edges of d or f bands and compounds of Pb, Bi or Po weren't tested."}, "notes": ["r²SCAN puts lutetium's filled 4f level too high, which may make the holes too heavy. In our tests on 66 wide-gap oxides of Lu, their conductivity mass in r²SCAN was typically 1.5 times that on HSE06's bands, and in 20 it was over twice that.", "Masses are in electron masses, at the polar phonons' energy from each band edge, and α is the Fröhlich coupling. The model leaves out short-range forces, which can trap a carrier whatever its α.", "The remaining notes are on the crystal's structure and ground state.", "The gap in r²SCAN is typically 20 to 30% too narrow, by our tests."], "caution": "The crystal's structure or ground state is in some doubt; see the notes after the results.", "values": {"electron_frohlich_coupling": 2.42, "electron_polaron_binding_meV": 131, "electron_polaron_mass_m_e": 0.9, "hole_frohlich_coupling": 4.04, "hole_polaron_binding_meV": 229, "hole_polaron_mass_m_e": null, "mean_longitudinal_polar_phonon_meV": 52}, "structure": {"cell": {"a": 16.55, "b": 6.312, "c": 6.132}, "sites": [["Ba", "8c", 0.1071, 0.0222, 0], ["Lu", "4a", 0, 0, 0.4933], ["Lu", "4b", 0.25, 0.5691, 0.0316], ["O", "4b", 0.25, 0.6412, 0.3651], ["O", "8c", 0.0113, 0.7456, 0.2461], ["O", "8c", 0.1373, 0.0642, 0.4721]], "relaxed_in": "r²SCAN", "starting_structure": "a calculated one from the Open Quantum Materials Database"}, "ground_state": {"method": "r²SCAN", "program": "dft", "energy_above_hull_meV_per_atom": 36, "magnetic_order": "none"}, "notes_on_the_results": {"notes": ["ε∞ is 3.79 and ε₀ is 15.7, and 1/ε∞ − 1/ε₀, as a mean over directions, is 0.199. The longitudinal polar modes that screen most lie between 36 and 75 meV.", "Electrons, at Γ: the conductivity mass is 0.55, and α uses ⟨√m⟩² = 0.54. Summed over the polar modes, α is 2.42, and with a mean phonon of 52 meV the length √(ħ/2mω) is 11.6 Å. The polaron is bound by 131 meV, and its mass is 0.90.", "Holes, at Γ: the conductivity mass is 1.1, and α uses ⟨√m⟩² = 1.6. Summed over the polar modes, α is 4.04, and with a mean phonon of 54 meV the length √(ħ/2mω) is 6.6 Å. The polaron is bound by 229 meV, and its mass is 6.4. With the band's anisotropy, the coupling adds to the polaron's mass, to first order, as α = 6.08 would in a round band. By direction and band, the masses run from about 0.47 to 300 or more, so one mass stands for them only roughly. The polaron's mass counts as no value, since at so strong a coupling it rises steeply with any error in α, and the carrier may trap itself. The conductivity mass and the polaron's mass are unsure, since they depend on how the band is interpolated and averaged between the calculated directions.", "Each band within 0.12 eV of an edge is calculated out to 0.4 Å⁻¹ from it, and interpolated smoothly between the calculated directions. The conductivity mass is from the carriers' mean squared speed in those bands, by Boltzmann's weights. Their kT is set to two fifths of the phonons' energy, so that a parabolic band's current would be carried at that energy.", "For the coupling and the range of masses, a band is taken as a parabola in each direction, which understates α and the polaron's mass where it flattens further out. Where it doesn't reach the phonons' energy, the parabola is fitted where it comes nearest to that, and is rough. In the coupling, a split-off band counts by its Boltzmann factor at 300 K, or is left out if it's over 0.04 eV away and flat in some direction. A polaron's mass is the conductivity mass times the factor that Feynman's whole solution gives for the ellipsoid that best fits its band.", "The remaining notes are on the crystal's structure and ground state.", "Another structure of this formula, one built by analogy in space group Pbam, lies 6 meV per atom below the crystal."]}, "run_times": {"this_property": ["r²SCAN DFPT Γ-point phonons, permittivity and Born charges with their ground state (18 atoms, 72 k-points, further k-points of its own for the field's response): 98 s on 16 vCPUs (AMD EPYC).", "r²SCAN single point with band energies (18 atoms, 32 k-points, bands at 56 k-points): 18 s on 16 vCPUs (AMD EPYC).", "r²SCAN single point with band energies (18 atoms, 32 k-points, bands at 169 k-points): 2.6 min on 4 vCPUs (Intel Xeon).", "Together these used 42 vCPU-minutes."]}}